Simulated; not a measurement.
{"formula": "La10OSe14", "space_group": "I4_1/acd", "property": "relaxed structure and ground state", "method": {"name": "PBE", "program": "VASP 6.6.1", "in_general": "The crystal is relaxed with density functional theory in VASP, a plane-wave PAW code, using PBE, a GGA functional, with spin. DFT starts from a learned potential's guess (PET-MAD or PET-OMat) where that lies near the starting structure, and from the starting structure too where the guess goes far. A few collinear magnetic orders are tried wherever a moment survives, and the relaxation keeps the starting symmetry unless such an order lowers it. All this is at 0 K, for perfectly ordered crystals, without zero-point energy, spin–orbit coupling, a Hubbard U or long-range dispersion forces. VASP gives the energies, forces and stresses, and our own optimiser moves the atoms and the cell, with the stress corrected for the finite cutoff."}, "structure": {"origin_choice": 2, "cell": {"a": 16.003, "c": 21.188}, "sites": [["La", "16f", 0.1343, 0.3843, 0.125], ["La", "32g", 0.0053, 0.3791, 0.3096], ["La", "32g", 0.1291, 0.0274, 0.0472], ["O", "8a", 0, 0.25, 0.375], ["Se", "16e", 0.3538, 0, 0.25], ["Se", "32g", 0.0229, 0.1183, 0.5022], ["Se", "32g", 0.0385, 0.0707, 0.172], ["Se", "32g", 0.1567, 0.0717, 0.9069]], "relaxed_in": "PBE", "starting_structure": "a measured one from the Crystallography Open Database", "before_relaxation": {"space_group": "I4_1/acd", "origin_choice": 2, "cell": {"a": 15.92, "c": 21.065}, "sites": [["La", "16f", 0.1333, 0.3833, 0.125], ["La", "32g", 0.0043, 0.3796, 0.3096], ["La", "32g", 0.13, 0.0269, 0.0472], ["O", "8a", 0, 0.25, 0.375], ["Se", "16e", 0.3552, 0, 0.25], ["Se", "32g", 0.0219, 0.1187, 0.5012], ["Se", "32g", 0.0391, 0.071, 0.1717], ["Se", "32g", 0.1578, 0.0705, 0.9073]]}}, "values": {"volume_Å3_per_atom": 27.13, "density_g_per_cm3": 6.15, "formation_energy_eV_per_atom": -2.146, "band_gap_eV": 1.55, "least_direct_gap_eV": 1.58, "magnetic_order": "none"}, "measured": ["The calculation began from the structure of COD 1508488 (Weber et al., Crystals, 2012, doi:10.3390/cryst2031136)."], "notes_on_the_results": {"notes": ["Relaxed La₁₀OSe₁₄: space group I4_1/acd, 100 atoms in the primitive cell, 27.13 Å³ per atom, 6.15 g/cm³", "Neighbours: La1 has 8 Se at 3.03 to 3.24 Å. La2 has 1 O at 2.49 Å and 7 Se at 2.95 to 3.53 Å [1 more Se at 4.11 Å]. La3 has 8 Se (7 at 2.99 to 3.12 and 1 at 3.63 Å) and 1 La at 3.92 Å [distorted LaSe₈ triangular dodecahedron]. O has 4 La at 2.49 Å. Se1 has 6 La (2 at 3.03, 2 at 3.23 and 2 at 3.24 Å). Se2 has 5 La at 2.95 to 3.53 Å. Se3 has 5 La at 3.03 to 3.17 Å. Se4 has 6 La at 3.06 to 3.63 Å.", "Formation energy: −2.146 eV per atom, from double hcp La (space group P6_3/mmc), O₂ molecules and trigonal Se (space group P3_121).", "Magnetism: no moments survive from a start with parallel spins.", "Band gap (PBE): 1.55 eV, indirect, from Γ to a point near k = (0, 0, 0.33). At their nearest, the two edges' k-points lie 0.10 Å⁻¹ apart. The least direct gap is 1.58 eV, at Γ. Here k is in the reciprocal axes of the conventional cell."]}, "run_times": {"this_calculation": ["The learned potential PET-MAD, first guess at the structure, which DFT may not use (100 atoms): 20 s on 4 vCPUs (AMD EPYC).", "VASP, PBE single point, 2 runs (100 atoms): 72 min (2×2×2 k-mesh) and 2.4 h (4 k-points, spin-polarised, light settings) on 32 vCPUs (AMD EPYC).", "The learned potential PET-OMat, finite-difference Hessian to precondition DFT's relaxation (100 atoms): 18 s on 4 vCPUs (AMD EPYC).", "VASP, PBE relaxation (100 atoms, 4 k-points, 2 steps): 6.3 h on 32 vCPUs (AMD EPYC).", "VASP, PBE single point with band energies (100 atoms, 4 k-points, bands at 39 k-points): 9.1 h on 32 vCPUs (AMD EPYC).", "Together these used 608 vCPU-hours."]}}